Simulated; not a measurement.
{"formula": "AgCd2GaS4", "space_group": "Pmn2_1", "property": "lattice thermal conductivity", "of": {"temperature_K": 300}, "method": {"name": "the phonons' Boltzmann equation with three-phonon, four-phonon and isotope scattering, and wave-like tunnelling between branches, on forces from r²SCAN", "program": "The DFT code, phono3py 4.13 and FourPhonon 1.3, with our own scripts for the force constants", "known_error": "In our test of r²SCAN near 300 K on 44 crystals that are bonded in three dimensions, it lay typically 13% above single crystals' measured values and 50% above polycrystals', and one in ten was off by a factor of 2."}, "notes": ["The conductivity is a mean over directions, for the perfect lattice as it is at 0 K, whether or not that survives to this temperature.", "The force constants were fitted to the forces in 86 randomly displaced supercells, with Born charges found by perturbation theory with r²SCAN.", "The strongest bonds set the cubic forces' share, which says little of a loosely held atom.", "The carriers' medians are weighted by the heat that each mode carries, and that of the free path needn't be the product of the other two. These medians follow whichever modes still carry the heat, so more scattering can raise them.", "Branches are counted from the lowest at each wavevector.", "The phonons' mesh has 441 wavevectors, and a listed mode's share of the heat is that of all its equivalent wavevectors together. The modes nearest Γ also stand for the longer waves that the mesh misses, so their shares, and those of the lowest frequencies, depend on the mesh. The four-phonon rates are sampled at random, so the lifetime and share of a mode that is scattered mostly that way can be far off.", "Tunnelling between branches is in the conductivity, and is left out of the shares of the heat and of the medians.", "The grains' walls are taken to scatter every phonon. The values by axis within one grain have the bulk crystal's tunnelling.", "An element's sites are numbered in the order in which the structure lists them.", "Wavevectors q are in the reciprocal axes of the conventional cell.", "The remaining notes are on the crystal's structure and ground state.", "r²SCAN puts Cu's and Ag's filled d levels too high, so such a compound's gap is typically 0.6 to 1.1 eV too narrow, and can close."], "structure": {"cell": {"a": 8.178, "b": 6.926, "c": 6.631}, "sites": [["Ag", "2a", 0, 0.1596, 0], ["Cd", "4b", 0.2472, 0.3239, 0.496], ["Ga", "2a", 0, 0.8228, 0.4998], ["S", "2a", 0, 0.1338, 0.6146], ["S", "2a", 0, 0.8201, 0.1557], ["S", "4b", 0.2324, 0.6749, 0.6125]], "relaxed_in": "r²SCAN", "starting_structure": "a measured one from the Crystallography Open Database"}, "values": {"conductivity_W_per_m_K": 1.8, "conductivity_by_axis_W_per_m_K": {"a": 1.9, "b": 1.7, "c": 1.9}, "isotopically_pure_conductivity_W_per_m_K": 1.9, "conductivity_in_100_nm_grains_W_per_m_K": 1.1, "conductivity_by_axis_within_one_100_nm_grain_W_per_m_K": {"a": 1.2, "b": 1.0, "c": 1.1}, "frequency_below_which_heat_is_carried_in_100_nm_grains_cm-1": {"50%": 33, "90%": 90}, "percent_of_heat_by_the_lowest_three_branches_in_100_nm_grains": 60, "lattice_thermal_diffusivity_mm2_per_s": 1.1, "isochoric_heat_capacity_MJ_per_m3_K": 1.62, "heat_carriers": {"median_free_path_nm": 65, "median_speed_km_per_s": 1.8, "median_lifetime_ps": 29, "percent_of_heat_capacity_that_carries_half_the_heat": 0.37}, "frequency_below_which_heat_is_carried_cm-1": {"50%": 25, "90%": 68}, "percent_of_heat_by_frequency_cm-1": {"0 to 20": 39, "20 to 30": 24, "30 to 40": 12, "40 to 50": 5, "50 to 60": 7, "60 to 70": 3, "70 to 80": 3, "80 to 90": 1, "90 to 100": 2, "over 100": 4}, "percent_of_heat_by_branch": {"1": 32, "2": 34, "3": 10, "4": 1, "5": 1, "6": 1, "7 to 48": 21}, "modes_that_carry_the_most_heat": [{"branch": 2, "at": "q = (1/7, 0, 1/9)", "equivalent_wavevectors": 4, "frequency_cm-1": 19, "speed_km_per_s": 2.4, "lifetime_ps": 92, "percent_of_heat": 4.4}, {"branch": 2, "at": "q = (0, 1/7, 1/9)", "equivalent_wavevectors": 4, "frequency_cm-1": 19, "speed_km_per_s": 2.4, "lifetime_ps": 80, "percent_of_heat": 4.2}, {"branch": 2, "at": "q = (1/7, 0, 0)", "equivalent_wavevectors": 2, "frequency_cm-1": 11, "speed_km_per_s": 1.9, "lifetime_ps": 230, "percent_of_heat": 4.0}, {"branch": 2, "at": "q = (1/7, 1/7, 1/9)", "equivalent_wavevectors": 8, "frequency_cm-1": 21, "speed_km_per_s": 2.1, "lifetime_ps": 52, "percent_of_heat": 3.8}, {"branch": 1, "at": "q = (0, 1/7, 0)", "equivalent_wavevectors": 2, "frequency_cm-1": 12, "speed_km_per_s": 1.8, "lifetime_ps": 190, "percent_of_heat": 3.7}, {"branch": 1, "at": "q = (1/7, 1/7, 0)", "equivalent_wavevectors": 4, "frequency_cm-1": 16, "speed_km_per_s": 1.8, "lifetime_ps": 110, "percent_of_heat": 3.2}, {"branch": 1, "at": "q = (1/7, 1/7, 1/9)", "equivalent_wavevectors": 8, "frequency_cm-1": 19, "speed_km_per_s": 1.8, "lifetime_ps": 58, "percent_of_heat": 3.0}, {"branch": 1, "at": "q = (1/7, 0, 1/9)", "equivalent_wavevectors": 4, "frequency_cm-1": 14, "speed_km_per_s": 1.8, "lifetime_ps": 94, "percent_of_heat": 2.6}], "heat_capacity_weighted_anharmonic_linewidth_percent_of_frequency": 2.2, "cubic_forces_at_classical_thermal_displacements_percent_of_harmonic": 23, "four_phonon_percent_of_heat_carrying_phonons_scattering": 25, "tunnelling_percent_of_conductivity": 6}, "ground_state": {"method": "r²SCAN", "program": "dft", "energy_above_hull_meV_per_atom": 0, "magnetic_order": "none"}, "notes_on_the_results": {"notes": ["The conductivity would be 50% higher without four-phonon scattering, and unchanged in the relaxation-time approximation.", "Our own correction for the longest sound waves, which phono3py's mesh samples poorly, gives 18% of the conductivity.", "Tunnelling isn't calculated again for the mean values without four-phonon scattering, with one isotope of each element and in grains, but is held at 0.10 W/(m K).", "By the fitted force constants, the lowest optical mode at Γ is 36 cm⁻¹, moving the atoms mostly along a, with 71% of its kinetic energy on Ag and 14% on S (14% on S3); and the lowest mode of the waves that double the cell, at q = (0, 1/2, 0), is 32 cm⁻¹, moving the atoms mostly along a, with 49% of its kinetic energy on Ag, 22% on Cd, 18% on S (13% on S3) and 11% on Ga. Under 40 cm⁻¹ the fit can be off by tens of cm⁻¹, and can hide a weak instability.", "A separate calculation of its harmonic spectrum, by frozen waves, found no imaginary mode at its own wavevectors."]}, "run_times": {"this_property": ["Drawing of randomly displaced supercells: 2 s on 4 vCPUs (AMD EPYC).", "r²SCAN single point, 90 runs: from 9 s (48 atoms, 6 k-points) to 46 s (80 atoms, 12 k-points) on 16 vCPUs (AMD EPYC), summing to 30 min.", "r²SCAN DFPT permittivity and Born charges with their ground state (16 atoms, 48 k-points, 180-point k-mesh for the density and further k-points of its own for the field's response): 4.9 min on 16 vCPUs (Intel Xeon).", "phono3py and FourPhonon, phonon Boltzmann transport with three-phonon scattering and randomly sampled four-phonon processes, after a fit of force constants to given forces (16 atoms, 441 three-phonon q-points): 3.5 min on 16 vCPUs (AMD EPYC).", "Together these used 10 vCPU-hours."]}}